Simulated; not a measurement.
{"formula": "NaLiPbO3", "space_group": "C2/m", "property": "orbital make-up of the electronic states", "method": {"name": "r²SCAN, with Löwdin's projections of the states", "program": "our DFT code", "known_error": "In our tests on 61 crystals, our DFT code and VASP agreed within 0.05 eV on a centre and 1 point on a share nine times in ten, but another choice of orbitals often changes a share by 10 to 60% of itself, and typically moves a centre by 0.1 eV, or by 0.3 for an early metal's d and 0.7 for a metal's p."}, "notes": ["Our DFT code projects the states on free atoms' orbitals, made orthogonal by Löwdin's method, and our own script averages over energy, so counts and shares are approximate.", "A shell's centre is the mean energy of the middle 80% of its filled states, over all its element's atoms, and its marks are the means around their 10% and 90% points. Its count includes its share of the bonds, so a formally empty shell has one too.", "What a shell has below the lowest energy that is counted, as in the 2s bands of N, O and F, is left out, so its count can be short.", "Energies are from the valence-band top, and states are counted down to −12 eV, or −17 for Pb 6s. A shell may have gaps between its marks, so its centre is a mean and needn't be a level. Weight in a distant band can pull a mark far out, and the centre too.", "The shares of the highest filled and the lowest empty state are means over any states that are degenerate with them. Those within 0.3 eV can differ, since a flatter band nearby can outweigh that state.", "These states are calculated without spin–orbit coupling, which would split Pb 6p.", "The remaining notes are on the crystal's structure and ground state.", "The gap in r²SCAN is typically 20 to 30% too narrow, by our tests."], "caution": "Some of these results are doubtful; see the notes after them.", "structure": {"cell": {"a": 5.63, "b": 9.653, "c": 5.591, "beta": 108.37}, "sites": [["Na", "4g", 0, 0.3426, 0], ["Li", "2a", 0, 0, 0], ["Li", "2d", 0, 0.5, 0.5], ["Pb", "4h", 0, 0.167, 0.5], ["O", "4i", 0.2082, 0, 0.7431], ["O", "8j", 0.2419, 0.3321, 0.7202]], "relaxed_in": "r²SCAN", "starting_structure": "a calculated one from the Open Quantum Materials Database"}, "values": {"filled_shells": {"Pb 6s": {"electrons_per_atom": 0.9, "centre_eV": -6.35, "lower_mark_eV": -6.8, "upper_mark_eV": -5.8}, "Pb 6p": {"electrons_per_atom": 0.9, "centre_eV": -2.8, "lower_mark_eV": -3.6, "upper_mark_eV": -1.6}, "O 2p": {"electrons_per_atom": 5.0, "centre_eV": -1.34, "lower_mark_eV": -3.9, "upper_mark_eV": -0.2}}, "shares_within_0.3_eV_of_the_valence_band_top_percent": {"O 2p": 96, "the rest": 3}, "shares_within_0.3_eV_of_the_conduction_band_bottom_percent": {"O 2p": 39, "Pb 6s": 19, "the rest": 42}, "shares_of_the_highest_filled_state_percent": {"O 2p": 97, "the rest": 3}, "shares_of_the_lowest_empty_state_percent": {"O 2p": 35, "Pb 6s": 18, "the rest": 48}}, "ground_state": {"method": "r²SCAN", "program": "our DFT code", "energy_above_hull_meV_per_atom": 8, "magnetic_order": "none"}, "notes_on_the_results": {"notes": ["The rest of the states lies in shells that aren't named, such as most elements' outer s, or in no orbital, as between the atoms. At the conduction-band bottom it is so large that the named shells are a poor description. Most metals' empty p shells aren't projected on, so their neighbours' counts and shares take in part of that weight."]}, "run_times": {"this_property": ["Our DFT code, r²SCAN single point with density of states (12 atoms, 180 k-points, 1,584-point k-mesh for the density of states): 30 s on 16 vCPUs (Intel Xeon)."]}}